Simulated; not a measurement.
{"material": "amorphous Al₂Zr₂O₇ on monolayer WS₂", "family": "amorphous insulators on monolayer channels", "design": {"channel": "WS2", "host": "Al", "guest": "Zr", "share": 0.5, "nitrogen": 0}, "what": "one periodic stack of amorphous Al₂Zr₂O₇ and monolayer WS₂, with two interfaces", "formula": "Al22W12Zr22H8O81S24", "method": "A stack is periodic, with one perfect trigonal prismatic sheet of 12 formula units between the two faces of a film of the insulator. The film was melted and quenched alone by the learned potential PET-MAD, with every mass set to 25 u, and four hydrogens on each face, which extra anions balance (two H₂O in an oxide). Restraints kept it within 21 Å, the anions apart, and each hydrogen on an anion near its face. That potential, with D3's dispersion, laid the sheet on the film and set the stack's height. Then r²SCAN+rVV10 relaxed its atoms for up to about eight steps at Γ, and r²SCAN at one other k-point lined up the sheet and the film's middle by the potentials at their atoms. The insulator's edges are medians over 6 cells of the glass alone, which PET-MAD quenched and r²SCAN relaxed. They are from PBE0 with 1/ε∞ of exact exchange, in one snapshot of PET-MAD's zero-point and 300 K vibrations. The sheet is cut from the 2H crystal, as r²SCAN+rVV10 relaxes that. Its edges are the free sheet's in HSE06, each moved as spin–orbit coupling moves r²SCAN's. The code is our DFT code, but for the crystal, the spin–orbit shifts and the glass's ε∞, which are VASP's.", "check_against_measurements": {"summary": "This method failed its check, against 20 barriers for holes by photoemission on MoS₂ and WS₂ of one or more layers. A change of insulator was 1.31 eV off (root mean square), where 0.5 was allowed and predicting no change gives 1.28. The values were 1.0 eV off, and the worst, one each of TiO₂ and ZnO, 2.5 eV. Three changes of channel on silica were 0.95 eV off, against 0.57. Six conduction edges by internal photoemission were from 0.4 eV too low to 1.4 eV too high. These figures are from before hydrogen was tethered to the anions in the melt. The channel's gap, which the barrier for electrons subtracts, is unchecked, as are the density, the permittivity and the bonds.", "properties": {}}, "caveats": ["The barriers rest on the dipoles of the film's faces, which the potential and the assumed amount of hydrogen set, and the standard errors leave that out. The potential feels no long-range field, and nothing keeps a film unpolarised. So a stack's barriers are for the film's middle, between faces whose own can differ by 2 eV. An insulator that is grown on a sheet may meet it quite differently, and its screening of the sheet's gap isn't included.", "A stack has a gap if r²SCAN gives it over 0.3 eV at its one k-point. The others are averaged in, and the mean is unsound if they are the majority.", "By our own rule, a cell is partly crystallised if its cations' strongest Bragg peak is over half a perfect crystal's. Glassy ones have 0.15 to 0.4 of it, and some lie between.", "The hybrid's gaps of these glasses can miss those of real films by about 2 eV either way. Silica's is 9.9 eV against a measured 8.9 (Afanas'ev and Stesmans, 2000).", "The quick quench leaves defects in some films, such as molecules of water, or silicon with under four anions."], "against_photoemission": "This very pair wasn't compared. In the check's Al₂O₃ on monolayer WS₂, the barrier for holes is 0.32 eV above one group's measured value. In the check's ZrO₂ on monolayer WS₂, the barrier for holes is 0.57 eV below one group's measured value. This design may miss by another amount.", "this_stack": {"electron_barrier_ev": 1.509, "hole_barrier_ev": 2.734, "r2scan_gap_at_one_k_point_ev": 2.483}, "mean_of_all_stacks": {"electron_barrier_ev": 1.801, "hole_barrier_ev": 2.442, "percent_with_a_gap": 100.0}, "partly_crystallised": false, "strongest_bragg_peak_of_the_cations": 0.265, "closest_pair_across_without_hydrogen": {"atoms": "S–O", "angstrom": 3.02}, "hydrogens_on_no_anion": 0, "oxygens_with_two_or_more_hydrogens": 1, "quench_ps": 14.7, "structure_from_learned_potential": {"lattice_angstrom": [[10.97, 0.0, 0.0], [-5.485, 9.5, 0.0], [0.0, 0.0, 27.103]], "sites_fractional": [["W", 0.1624, 0.6597, 0.0615], ["S", 0.8289, 0.3271, 0.0039], ["S", 0.8281, 0.3254, 0.1186], ["W", 0.3296, 0.9936, 0.0614], ["S", 0.9956, 0.6598, 0.0042], ["S", 0.9961, 0.6599, 0.1191], ["W", 0.1626, 0.1602, 0.0614], ["S", 0.8291, 0.8258, 0.0044], ["S", 0.8298, 0.8268, 0.1195], ["W", 0.3295, 0.493, 0.0613], ["S", 0.9952, 0.1596, 0.0039], ["S", 0.996, 0.1609, 0.1191], ["W", 0.4959, 0.8262, 0.0618], ["S", 0.1622, 0.4934, 0.0036], ["S", 0.1635, 0.4934, 0.1183], ["W", 0.4946, 0.3254, 0.062], ["S", 0.1622, 0.9926, 0.0038], ["S", 0.1637, 0.9947, 0.1186], ["W", 0.6622, 0.6603, 0.0622], ["S", 0.3295, 0.3264, 0.0038], ["S", 0.3285, 0.3267, 0.1193], ["W", 0.829, 0.9931, 0.0618], ["S", 0.4968, 0.6602, 0.0041], ["S", 0.4952, 0.6594, 0.1195], ["W", 0.6616, 0.1592, 0.0613], ["S", 0.3291, 0.8261, 0.004], ["S", 0.3284, 0.8265, 0.1192], ["W", 0.8293, 0.4931, 0.062], ["S", 0.496, 0.1604, 0.0038], ["S", 0.496, 0.1595, 0.1193], ["W", 0.9962, 0.8267, 0.0617], ["S", 0.6617, 0.493, 0.0053], ["S", 0.6626, 0.4931, 0.1196], ["W", 0.9959, 0.3266, 0.0613], ["S", 0.6626, 0.9929, 0.004], ["S", 0.6625, 0.9939, 0.1193], ["O", 0.7876, 0.9452, 0.5326], ["O", 0.6138, 0.1595, 0.3338], ["O", 0.1896, 0.5436, 0.7573], ["O", 0.4504, 0.7369, 0.3648], ["Al", 0.4927, 0.8329, 0.7009], ["O", 0.0693, 0.7225, 0.8268], ["O", 0.1853, 0.2324, 0.7162], ["O", 0.4386, 0.5315, 0.5789], ["Al", 0.6847, 0.7686, 0.5513], ["Al", 0.8243, 0.4477, 0.7296], ["Zr", 0.0486, 0.1672, 0.6459], ["O", 0.3744, 0.9895, 0.6191], ["Al", 0.9641, 0.0587, 0.5417], ["Zr", 0.4225, 0.799, 0.293], ["O", 0.3408, 0.5976, 0.4453], ["O", 0.7174, 0.6889, 0.3695], ["O", 0.9769, 0.6581, 0.3566], ["O", 0.1039, 0.2983, 0.4235], ["O", 0.3172, 0.0998, 0.5451], ["O", 0.8313, 0.0583, 0.663], ["O", 0.6583, 0.2964, 0.2346], ["O", 0.8104, 0.3077, 0.6975], ["O", 0.2375, 0.1845, 0.6215], ["O", 0.6645, 0.7718, 0.6185], ["O", 0.2601, 0.7944, 0.3388], ["Zr", 0.3247, 0.5829, 0.5203], ["Zr", 0.6957, 0.4835, 0.494], ["O", 0.7414, 0.654, 0.8042], ["O", 0.8202, 0.1879, 0.496], ["Zr", 0.5389, 0.1457, 0.5835], ["O", 0.9559, 0.8196, 0.4348], ["Al", 0.7409, 0.154, 0.6654], ["Zr", 0.6336, 0.6187, 0.7446], ["O", 0.9119, 0.6265, 0.2671], ["O", 0.8077, 0.5245, 0.9032], ["O", 0.068, 0.0795, 0.4888], ["Al", 0.9196, 0.6641, 0.5651], ["O", 0.3887, 0.6195, 0.2678], ["Al", 0.6701, 0.2197, 0.3947], ["O", 0.3123, 0.755, 0.5263], ["Zr", 0.536, 0.2834, 0.2924], ["Zr", 0.1691, 0.9492, 0.5961], ["O", 0.1621, 0.4875, 0.3429], ["O", 0.272, 0.3566, 0.5181], ["Al", 0.4599, 0.354, 0.4064], ["Zr", 0.0027, 0.2824, 0.3622], ["Al", 0.1884, 0.2548, 0.4666], ["O", 0.7362, 0.2033, 0.602], ["Al", 0.11, 0.981, 0.4455], ["O", 0.6996, 0.4504, 0.3191], ["O", 0.3296, 0.7392, 0.8197], ["O", 0.564, 0.0155, 0.6797], ["O", 0.8444, 0.0627, 0.3463], ["O", 0.7077, 0.8841, 0.4262], ["Al", 0.98, 0.7824, 0.684], ["O", 0.8503, 0.2981, 0.3933], ["O", 0.8425, 0.4432, 0.7934], ["O", 0.464, 0.475, 0.6784], ["Al", 0.819, 0.6373, 0.3252], ["O", 0.9912, 0.9676, 0.6913], ["O", 0.0001, 0.4683, 0.2069], ["O", 0.9825, 0.6399, 0.7207], ["Zr", 0.2424, 0.6463, 0.3888], ["O", 0.4301, 0.5512, 0.7699], ["O", 0.1809, 0.9209, 0.6774], ["Zr", 0.3717, 0.3068, 0.5702], ["O", 0.1104, 0.4763, 0.5293], ["O", 0.8778, 0.2714, 0.2916], ["O", 0.7659, 0.6647, 0.54], ["Zr", 0.8693, 0.9025, 0.3744], ["O", 0.007, 0.9861, 0.5914], ["Zr", 0.3367, 0.4468, 0.3071], ["O", 0.5517, 0.5074, 0.4548], ["O", 0.5477, 0.2958, 0.5265], ["O", 0.6099, 0.9512, 0.2774], ["O", 0.388, 0.1555, 0.7073], ["O", 0.079, 0.7968, 0.5363], ["O", 0.0511, 0.8597, 0.2184], ["O", 0.3248, 0.2233, 0.4467], ["Zr", 0.9203, 0.3352, 0.5465], ["O", 0.0937, 0.042, 0.3864], ["Al", 0.186, 0.066, 0.7167], ["O", 0.3939, 0.2323, 0.354], ["O", 0.8529, 0.4849, 0.5504], ["O", 0.5717, 0.0639, 0.432], ["Zr", 0.864, 0.589, 0.8364], ["O", 0.1642, 0.9466, 0.7672], ["Al", 0.3116, 0.5714, 0.8082], ["O", 0.7951, 0.7227, 0.6937], ["Zr", 0.262, 0.4505, 0.7068], ["O", 0.3953, 0.6666, 0.6691], ["O", 0.5272, 0.0347, 0.5227], ["O", 0.9963, 0.2095, 0.5754], ["Al", 0.787, 0.8785, 0.676], ["O", 0.125, 0.679, 0.4422], ["O", 0.3508, 0.8507, 0.7261], ["O", 0.4395, 0.4833, 0.3718], ["O", 0.838, 0.5237, 0.4484], ["Al", 0.1973, 0.7877, 0.4947], ["O", 0.6549, 0.4416, 0.7218], ["Zr", 0.1068, 0.808, 0.2954], ["Al", 0.2132, 0.1325, 0.3375], ["O", 0.429, 0.3703, 0.2654], ["Zr", 0.852, 0.4194, 0.2573], ["O", 0.2604, 0.4774, 0.8615], ["O", 0.555, 0.7437, 0.5058], ["O", 0.5257, 0.3059, 0.6213], ["O", 0.2619, 0.7998, 0.2472], ["O", 0.5849, 0.2999, 0.4271], ["Zr", 0.1632, 0.7248, 0.7649], ["Al", 0.5017, 0.6188, 0.6348], ["O", 0.9214, 0.8327, 0.3138], ["Al", 0.7304, 0.103, 0.3084], ["O", 0.2507, 0.9491, 0.4601], ["Zr", 0.4445, 0.1242, 0.4732], ["O", 0.1254, 0.3774, 0.6542], ["O", 0.2138, 0.0141, 0.2957], ["Al", 0.5054, 0.3313, 0.6843], ["O", 0.1597, 0.2528, 0.3177], ["Al", 0.3797, 0.9947, 0.6852], ["Al", 0.9677, 0.669, 0.4198], ["Zr", 0.6661, 0.9898, 0.4824], ["O", 0.9874, 0.7413, 0.6218], ["Zr", 0.5518, 0.6729, 0.4172], ["O", 0.6378, 0.8149, 0.7194], ["H", 0.9517, 0.7905, 0.2173], ["H", 0.2549, 0.7956, 0.2117], ["H", 0.0505, 0.4201, 0.1997], ["H", 0.0608, 0.9519, 0.2203], ["H", 0.7508, 0.4912, 0.9324], ["H", 0.3138, 0.7564, 0.8533], ["H", 0.1286, 0.9476, 0.7994], ["H", 0.2807, 0.4046, 0.8695]]}, "structure_after_r2scan": {"lattice_angstrom": [[10.97, 0.0, 0.0], [-5.485, 9.5, 0.0], [0.0, 0.0, 27.103]], "sites_fractional": [["W", 0.1819, 0.6555, 0.0665], ["S", 0.8489, 0.3227, 0.0087], ["S", 0.8482, 0.3211, 0.1244], ["W", 0.3494, 0.9891, 0.066], ["S", 0.0153, 0.6551, 0.0087], ["S", 0.0161, 0.6571, 0.1245], ["W", 0.1825, 0.156, 0.0662], ["S", 0.8484, 0.822, 0.0085], ["S", 0.8488, 0.8224, 0.1241], ["W", 0.3496, 0.4889, 0.0663], ["S", 0.0153, 0.1558, 0.0085], ["S", 0.0158, 0.1554, 0.1244], ["W", 0.5157, 0.8219, 0.0664], ["S", 0.1822, 0.4888, 0.0086], ["S", 0.1836, 0.489, 0.1239], ["W", 0.5148, 0.3211, 0.0671], ["S", 0.1823, 0.989, 0.0082], ["S", 0.1836, 0.9898, 0.1236], ["W", 0.6819, 0.6557, 0.0667], ["S", 0.3496, 0.3223, 0.0085], ["S", 0.3482, 0.3219, 0.1246], ["W", 0.8487, 0.989, 0.0664], ["S", 0.5159, 0.6556, 0.0084], ["S", 0.5154, 0.6555, 0.1246], ["W", 0.6818, 0.1553, 0.0665], ["S", 0.3488, 0.8215, 0.0085], ["S", 0.3493, 0.8226, 0.1242], ["W", 0.8495, 0.4891, 0.0671], ["S", 0.5159, 0.1561, 0.0085], ["S", 0.5148, 0.1542, 0.1246], ["W", 0.0157, 0.8224, 0.0662], ["S", 0.6813, 0.4878, 0.0099], ["S", 0.682, 0.4889, 0.1249], ["W", 0.0155, 0.3222, 0.0665], ["S", 0.6821, 0.9889, 0.0085], ["S", 0.6821, 0.9888, 0.1244], ["O", 0.7838, 0.9464, 0.5305], ["O", 0.6064, 0.1573, 0.3322], ["O", 0.1839, 0.5466, 0.7552], ["O", 0.4419, 0.7318, 0.3615], ["Al", 0.488, 0.8359, 0.6983], ["O", 0.0655, 0.7261, 0.8245], ["O", 0.1819, 0.2362, 0.7141], ["O", 0.4342, 0.5324, 0.5773], ["Al", 0.6806, 0.7705, 0.5496], ["Al", 0.8185, 0.4515, 0.7287], ["Zr", 0.0445, 0.1702, 0.644], ["O", 0.3688, 0.9922, 0.6171], ["Al", 0.9599, 0.0613, 0.54], ["Zr", 0.4121, 0.7963, 0.2906], ["O", 0.3362, 0.5999, 0.4435], ["O", 0.7121, 0.6873, 0.3684], ["O", 0.9716, 0.6585, 0.3552], ["O", 0.0997, 0.3005, 0.4213], ["O", 0.312, 0.1007, 0.5432], ["O", 0.8276, 0.0623, 0.6616], ["O", 0.6575, 0.2972, 0.2335], ["O", 0.8046, 0.3113, 0.6965], ["O", 0.2331, 0.1868, 0.6194], ["O", 0.6597, 0.7743, 0.6166], ["O", 0.2569, 0.7978, 0.3388], ["Zr", 0.3211, 0.5851, 0.5185], ["Zr", 0.6905, 0.4839, 0.492], ["O", 0.7379, 0.658, 0.8017], ["O", 0.8139, 0.1873, 0.4945], ["Zr", 0.5362, 0.1478, 0.5821], ["O", 0.9506, 0.8204, 0.4336], ["Al", 0.7374, 0.1581, 0.6639], ["Zr", 0.6285, 0.6219, 0.7427], ["O", 0.9046, 0.6286, 0.2659], ["O", 0.8109, 0.5388, 0.903], ["O", 0.0634, 0.082, 0.487], ["Al", 0.9141, 0.6656, 0.5636], ["O", 0.3785, 0.6165, 0.2655], ["Al", 0.663, 0.218, 0.393], ["O", 0.3066, 0.7559, 0.5244], ["Zr", 0.5318, 0.2826, 0.2903], ["Zr", 0.1642, 0.9509, 0.5945], ["O", 0.1538, 0.487, 0.341], ["O", 0.2679, 0.3587, 0.516], ["Al", 0.4546, 0.354, 0.4046], ["Zr", 0.9959, 0.2815, 0.36], ["Al", 0.1836, 0.2573, 0.4645], ["O", 0.7333, 0.2073, 0.6007], ["Al", 0.1047, 0.9823, 0.4442], ["O", 0.6972, 0.4486, 0.3178], ["O", 0.3263, 0.7438, 0.8168], ["O", 0.5596, 0.0193, 0.6772], ["O", 0.8384, 0.0614, 0.3439], ["O", 0.7, 0.8835, 0.4241], ["Al", 0.9748, 0.7846, 0.6823], ["O", 0.8431, 0.2958, 0.3914], ["O", 0.8347, 0.4457, 0.7925], ["O", 0.4592, 0.4773, 0.6765], ["Al", 0.8126, 0.6371, 0.3237], ["O", 0.9872, 0.9718, 0.6896], ["O", 0.0258, 0.4922, 0.2162], ["O", 0.9766, 0.643, 0.7196], ["Zr", 0.235, 0.6452, 0.3872], ["O", 0.4248, 0.5544, 0.7676], ["O", 0.1753, 0.9236, 0.6757], ["Zr", 0.3671, 0.3074, 0.5677], ["O", 0.1054, 0.4769, 0.5266], ["O", 0.8707, 0.2702, 0.29], ["O", 0.7606, 0.666, 0.5381], ["Zr", 0.8634, 0.9027, 0.3733], ["O", 0.0022, 0.9886, 0.5899], ["Zr", 0.3302, 0.4453, 0.3051], ["O", 0.546, 0.5083, 0.4533], ["O", 0.5432, 0.2958, 0.5249], ["O", 0.601, 0.9499, 0.2754], ["O", 0.3836, 0.1586, 0.705], ["O", 0.0734, 0.7983, 0.5345], ["O", 0.0388, 0.8703, 0.221], ["O", 0.3192, 0.2241, 0.445], ["Zr", 0.9159, 0.3369, 0.5442], ["O", 0.0883, 0.0428, 0.3851], ["Al", 0.1814, 0.0694, 0.715], ["O", 0.3894, 0.2324, 0.3523], ["O", 0.8471, 0.4868, 0.5483], ["O", 0.565, 0.0629, 0.4307], ["Zr", 0.8603, 0.5942, 0.8352], ["O", 0.1617, 0.9517, 0.7657], ["Al", 0.3066, 0.575, 0.806], ["O", 0.7907, 0.7264, 0.692], ["Zr", 0.2574, 0.4541, 0.7047], ["O", 0.3911, 0.6688, 0.6671], ["O", 0.5216, 0.0358, 0.5216], ["O", 0.9918, 0.212, 0.5736], ["Al", 0.7827, 0.8822, 0.6744], ["O", 0.1188, 0.6796, 0.4407], ["O", 0.3458, 0.8529, 0.723], ["O", 0.4326, 0.4821, 0.3702], ["O", 0.8313, 0.5231, 0.4458], ["Al", 0.191, 0.7879, 0.4931], ["O", 0.6491, 0.4446, 0.7202], ["Zr", 0.1005, 0.8068, 0.2947], ["Al", 0.2083, 0.1316, 0.336], ["O", 0.4243, 0.3696, 0.2641], ["Zr", 0.8493, 0.4232, 0.257], ["O", 0.2529, 0.4822, 0.8594], ["O", 0.5495, 0.7469, 0.5053], ["O", 0.5213, 0.3086, 0.6193], ["O", 0.2381, 0.7757, 0.2458], ["O", 0.5789, 0.2994, 0.4255], ["Zr", 0.1592, 0.7286, 0.7632], ["Al", 0.4976, 0.6206, 0.633], ["O", 0.9152, 0.8333, 0.3133], ["Al", 0.7232, 0.1013, 0.3063], ["O", 0.2449, 0.9495, 0.4585], ["Zr", 0.438, 0.1239, 0.4716], ["O", 0.1205, 0.3805, 0.6523], ["O", 0.2116, 0.0132, 0.295], ["Al", 0.5004, 0.3341, 0.6822], ["O", 0.1542, 0.2511, 0.3158], ["Al", 0.3743, 0.9974, 0.6831], ["Al", 0.9618, 0.6698, 0.4183], ["Zr", 0.6583, 0.988, 0.4813], ["O", 0.9831, 0.7432, 0.6202], ["Zr", 0.5448, 0.6721, 0.4145], ["O", 0.6328, 0.8186, 0.7173], ["H", 0.9373, 0.8111, 0.2222], ["H", 0.193, 0.6977, 0.222], ["H", 0.0642, 0.4322, 0.2088], ["H", 0.0607, 0.9661, 0.227], ["H", 0.7543, 0.4882, 0.9309], ["H", 0.3183, 0.7678, 0.8503], ["H", 0.1306, 0.9558, 0.7985], ["H", 0.266, 0.4057, 0.8689]]}, "definitions": "The barrier for holes is the channel's valence edge less the insulator's, and that for electrons is the insulator's conduction edge less the channel's. By our own rule, the glass's valence edge passes over one filled level for every 20 anions, which in oxides usually puts it 0.2 to 0.7 eV under the highest, and with nitrogen can put it further. Its conduction edge passes over up to as many empty levels that are spread over fewer than ten atoms.", "run_times": ["r²SCAN and HSE06 on the channel in our DFT code, 2 runs (3 to 12 atoms): 22 to 28 s each on 16 vCPUs (AMD EPYC, Intel Xeon).", "melt, quench and vibrations of the glass with PET-MAD, 6 runs (110 atoms): 1,083 to 4,447 s each on 4 vCPUs (AMD EPYC, Intel Xeon).", "r²SCAN relaxation of the glass in our DFT code, 6 runs (110 atoms): 102 to 348 s each on 16 vCPUs (AMD EPYC, Intel Xeon).", "levels of the glass in our DFT code, once with HSE06 and twice with dielectric-dependent PBE0, 6 runs (110 atoms): 188 to 1,112 s each on 16 vCPUs (AMD EPYC, Intel Xeon).", "melt and quench of the film with PET-MAD, 16 runs (133 atoms): 1,001 to 3,455 s each on 4 vCPUs (AMD EPYC, Intel Xeon).", "relaxation of the sheet on the film with PET-MAD and D3, 16 runs (169 atoms): 273 to 948 s each on 4 vCPUs (AMD EPYC, Intel Xeon).", "r²SCAN+rVV10 relaxation of the stack in our DFT code, 16 runs (169 atoms): 58 to 124 s each on 16 vCPUs (AMD EPYC)."]}